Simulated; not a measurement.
{"formula": "Ba2ScNbS6", "space_group": "R-3m", "property": "elastic stiffness", "method": {"name": "r²SCAN, from the stresses under small strains with the atoms relaxed, at 0 K", "program": "dft", "known_error": "In our tests of r²SCAN on semiconductors and insulators without moments, the bulk modulus was typically 6% from the measured one (167 crystals), and the shear modulus 4%, mostly too high (57). The strained cells have tetrahedra with Blöchl's correction."}, "caution": "Some of these results are doubtful; see the notes after them.", "structure": {"cell": {"a": 6.945, "c": 35.301}, "sites": [["Ba", "6c", 0, 0, 0.1274], ["Ba", "6c", 0, 0, 0.2919], ["Sc", "6c", 0, 0, 0.4129], ["Nb", "3a", 0, 0, 0], ["Nb", "3b", 0, 0, 0.5], ["S", "18h", 0.1633, 0.8367, 0.04], ["S", "18h", 0.1656, 0.8344, 0.4588]], "relaxed_in": "r²SCAN", "starting_structure": "a calculated one from the Alexandria database"}, "values": {"bulk_modulus_GPa": null, "shear_modulus_GPa": null, "young_modulus_GPa": null, "poisson_ratio": null, "elastically_stable": null, "elastic_constants_GPa": null, "density_g_per_cm3": 4.09}, "ground_state": {"method": "r²SCAN", "program": "dft", "energy_above_hull_meV_per_atom": 45, "magnetic_order": "none"}, "notes_on_the_results": {"notes": ["A strain of about 1% moves atoms by up to 0.68 Å, and that cell ends about 17 meV per atom below the relaxed crystal. So the crystal is unstable, or only a small barrier keeps it from a lower structure, and there are no reliable elastic constants. Atoms of the site S1, counting that element's sites in the structure's order, move furthest, one of them roughly along [1−2−1], under the strain ε₁ = −0.3%, ε₂ = −0.7%, ε₆ = −0.9% (x along a and y in the plane of a and b).", "A linear fit to the stresses all the same gives, in GPa, C₁₁ = 54.6, C₁₂ = 39.5, C₁₃ = 31.2, C₃₃ = 133, C₄₄ = −41.9, C₁₄ = 26.4 (atoms relaxed under strains of about 1%, x along a and y in the plane of a and b). By those the crystal would be mechanically unstable, but such a fit can't show that it is. These numbers may be far off, and don't count as results.", "That fit includes the lower structure's stress, so its numbers aren't this crystal's.", "The remaining notes are on the crystal's structure and ground state.", "In r²SCAN, a gap as narrow as this crystal's is often half the real one, or less."]}, "run_times": {"this_property": ["r²SCAN relaxation in a fixed cell for the elastic constants, 4 runs (20 atoms, 10×10×10 k-mesh): from 2.0 min (9 steps) to 3.0 min (10 steps) on 16 vCPUs (AMD EPYC), summing to 9.5 min."]}}